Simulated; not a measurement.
{"formula": "Ba3ZnPtO6", "space_group": "R-3c", "property": "point defect", "of": {"defect": "O vacancy"}, "method": {"name": "r²SCAN supercell at one k-point, searched from several starting structures in PBEsol, corrected for its size, and set against HSE06's band edges", "program": "VASP 6.6.1, with our DFT code for the band edges and the permittivity, and pydefect 0.10.1 for the correction", "known_error": "Seven anion vacancies' levels were 0.6 eV from measured ones on average; formation energies were 0.5 eV off for Schottky and Frenkel pairs, nearly all in halides, and a like calculation of neutral oxygen vacancies was 0.8 eV off."}, "notes": ["Charges from +2 to 0 were calculated, in a supercell of 66 atoms whose images lie 10.1 Å apart. There, at one mean-value k-point, away from Γ, VASP relaxed six defect structures with PBEsol, and then, with r²SCAN, the best at each charge that the defect held. A relaxation stops, often at its first step in the second functional, once it is predicted to gain under 4 meV more in the first or 8 meV in the second, and that gain is counted. One that runs out of steps may have up to 50 meV left. The size correction (after Kumagai and Oba) uses a static permittivity of 15.1 to 15.2 by axis.", "The remaining notes are on the crystal's structure and ground state.", "In our tests on compounds of Rh, Ir, Pd, Pt or Au with oxygen or a halogen, the gap in r²SCAN was typically 30 to 50% narrower than HSE06's, which may itself be too wide.", "With spin–orbit coupling a gap in r²SCAN is usually too narrow, so it needn't be nearer the real one than the gap without."], "caution": "Some of these results are doubtful; see the notes after them.", "values": {"host_band_gap_eV": 4.31, "stable_charges": [2, 1, 0], "further_charges_may_be_stable": true, "transition_levels": [{"charges": "+2/+1", "above_valence_band_eV": 0.53, "below_conduction_band_eV": 3.78}, {"charges": "+1/0", "above_valence_band_eV": 1.35, "below_conduction_band_eV": 2.96}], "formation_energy_with_fermi_level_at_valence_band_top_eV": {"+2": -0.38, "+1": 0.15, "0": 1.51}, "formation_energy_with_fermi_level_in_mid_gap_eV": 1.51, "growth_for_these_energies": {"favours_the_defect": "most", "chemical_potentials_from_elements_at_0_K_eV": {"O": -1.74}, "in_equilibrium_with": ["solid Pt₇Zn (structure by analogy)", "solid Ba₂PtO₃ (structure by analogy)", "solid Ba₂ZnO₃ from the Materials Project"]}, "opposite_growth": {"chemical_potentials_from_elements_at_0_K_eV": {"O": -1.1}, "in_equilibrium_with": ["O₂ gas at 1000 K and 1 bar"], "adds_to_formation_energy_eV": 0.64}, "unpaired_electrons": {"+2": 0, "+1": 1, "0": 0}, "capture_of_a_carrier": {"charge_before": 1, "captures": "electron", "zero_phonon_line_eV": 2.96, "relaxation_energy_eV": 0.88, "mean_phonon_energy_meV": 43, "huang_rhys_factor": 20.5, "classical_barrier_to_nonradiative_capture_eV": 1.23, "emission_peak_if_radiative_eV": 2.08, "emission_width_at_300_K_eV": 0.55}}, "structure": {"cell": {"a": 10.118, "c": 11.49}, "sites": [["Ba", "18e", 0.3621, 0, 0.25], ["Zn", "6a", 0, 0, 0.25], ["Pt", "6b", 0, 0, 0], ["O", "36f", 0.0161, 0.1619, 0.3856]], "relaxed_in": "r²SCAN", "starting_structure": "a guess, made by putting other elements into another crystal's structure, and relaxing or resizing it with learned potentials"}, "ground_state": {"method": "r²SCAN", "program": "our DFT code", "energy_above_hull_meV_per_atom": 0, "magnetic_order": "none"}, "notes_on_the_results": {"notes": ["Aligned by the mean electrostatic potential, HSE06's valence-band top lies 0.87 eV below r²SCAN's, and its conduction-band bottom 0.49 eV above r²SCAN's, whose gap is 2.94 eV with the supercell's settings. These values leave out spin–orbit coupling, which narrows the ground state's gap by 0.10 eV. Unless it is said below, a deep level stays put while those edges move, so its depth changes by that edge's shift.", "At a charge of +2, its nearest Pt (at first 2.04 Å away) moves about 0.05 Å outwards, and its nearest Zn (at first 2.21 Å away) moves about 0.25 Å outwards. At a charge of +1, with one unpaired electron and 84% of the atoms' spin on one Pt and one O, its nearest Pt (at first 2.04 Å away) moves about 0.1 Å inwards, and its nearest Zn (at first 2.21 Å away) moves about 0.25 Å outwards. At a charge of 0, its nearest Pt (at first 2.04 Å away) moves about 0.35 Å inwards, and its nearest Zn (at first 2.21 Å away) moves about 0.2 Å outwards.", "At a charge of +1 the defect can capture an electron from the conduction-band bottom, which frees 2.96 eV. The atoms then move, by 4.1 amu^½ Å in mass-weighted distance, and give 0.88 eV to phonons, so the emission peaks at 2.08 eV. Of that relaxation, 0.27 eV is the correction for the cell's size, mostly for the ions' polarisation beyond it. The motion and its forces are only those within the cell. By the forces that set off that motion, the phonons' mean energy is 43 meV, and so the Huang–Rhys factor is 20. That makes the band 0.46 eV wide at half its height in the cold, and 0.55 eV at 300 K. The two states' parabolas cross 1.2 eV up, which is the classical barrier to capture without light. Any error in HSE06's gap passes into these energies. Stiff modes rule the phonons' mean energy, so the Huang–Rhys factor is a lower bound. The electron is taken from its band's edge, though by this method it first traps itself in this crystal, by 1.22 eV, which would lower the zero-phonon line by as much. In our tests in GaN, this method's emission peaks were 0.15 to 0.9 eV too low.", "No run was made at a negative charge, since the search stops where PBEsol shows no level of the defect's own for more electrons, so such a state isn't ruled out.", "O₂ is taken as no richer than at 1000 K and 1 bar, and all else is at 0 K. With the Fermi level less than 0.19 eV above the valence-band top its energy is below zero, so it would form until it had pushed the Fermi level back.", "The level (+2/+1) lies inside r²SCAN's own valence band, and would leave the gap if it moved with that edge to HSE06's. In such a compound of Pt, HSE06's gap may be too wide as well as too narrow, and the levels' depths err with it. The edges' error also passes into the formation energies of charged states, and of those with a shallow or localised carrier."]}, "run_times": {"this_property": ["Our DFT code, r²SCAN single point (22 atoms, 32 k-points): 15 s on 4 vCPUs (Intel Xeon).", "Our DFT code, HSE06 single point with band energies (22 atoms, 3×3×3 k-mesh, bands at 1 k-point): 57 s on 16 vCPUs (Intel Xeon).", "Our DFT code, r²SCAN single point with band energies (22 atoms, 54 k-points, bands at 4 k-points): 23 s on 4 vCPUs (Intel Xeon).", "Our DFT code, r²SCAN DFPT Γ-point phonons, permittivity and Born charges with their ground state (22 atoms, 32 k-points, further k-points of its own for the field's response): 36 s on 16 vCPUs (AMD EPYC).", "pydefect, finite-size charge corrections, 7 runs: 1 to 3 s each on 4 vCPUs, summing to 14 s.", "Its runs, timed or not, include those on the perfect crystal, and any on an element, but not those behind its hull of competing phases."]}}